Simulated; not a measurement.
{"material": "amorphous La₀.₆Mg₀.₄O₁.₃ on 4H-SiC", "family": "amorphous insulators on GaN and silicon carbide", "design": {"channel": "4H-SiC", "host": "La", "guest": "Mg", "share": 0.4, "nitrogen": 0}, "what": "one periodic stack of amorphous La₀.₆Mg₀.₄O₁.₃ and 4H-SiC(0001), with two interfaces", "formula": "La24Mg16C120H24O64Si120", "method": "Quenched from the melt with the learned potential PET-MAD, and partly relaxed in r²SCAN with the channel's inner planes held. The barriers use this stack's line-up, HSE06 edges for the channel, and dielectric-dependent PBE0 edges for the vibrating glass. The channel is two mirrored halves, whose backs are capped with hydrogen and face each other across a gap.", "check_against_measurements": {"summary": "Barriers for holes were compared with 18 photoemission values from three groups, mostly of simple oxides on GaN. A change of insulator within one group's values was 0.63 eV off, against 1.03 eV for predicting no change, but among the metal oxides alone it was hardly better than predicting no change. Barriers for electrons failed the same check (1.6 eV off, no better than no change), and oxynitrides, the interface's own dipole and the other properties are unchecked.", "properties": {"barrier for holes": {"bar": "missed, with an error in a change of 0.63 eV, where 0.5 was allowed and predicting no change gives 1.03", "least_change_taken_as_resolved": "0.65 eV"}}, "failed": {"barrier for electrons": "an error in a change of 1.63 eV, against a bar of 0.50 and 1.60 for predicting no change"}}, "known_limit": "Against 12 measured cases on GaN and SiC, ten of this method's conduction edges were within about 0.8 eV, as often high as low. MgO's was about 3 eV too low, and that of an oxide of Al and Ti 1.5 eV too high. So a change in the barrier for electrons between insulators was no better than predicting none.", "caveats": ["By our own rule, a cell is partly crystallised if its cations' strongest Bragg peak is over half a perfect crystal's. Glassy ones have 0.15 to 0.4 of it, and some lie between.", "The hybrid's gaps of these glasses can miss those of real films by about 2 eV either way. Silica's is 9.9 eV against a measured 8.9 (Afanas'ev and Stesmans, 2000), and MgO's barriers on GaN are 2.3 eV for holes and 0.1 for electrons, against a measured 1.2 and 2.8 (Supardan and colleagues, 2019)."], "quench_ps": 13.8, "partly_crystallised": false, "strongest_bragg_peak_of_the_cations": 0.209, "barriers_ev": {"electrons": 0.533, "holes": 1.648}, "r2scan_gap_at_one_k_point_ev": 1.542, "largest_force_left_ev_angstrom": 0.088, "structure_from_learned_potential": {"lattice_angstrom": [[9.228, 5.328, 0.0], [-9.228, 5.328, 0.0], [0.0, 0.0, 45.907]], "sites_fractional": [["Si", 0.0021, 0.5062, 0.5984], ["Si", 0.1736, 0.8369, 0.5974], ["Si", 0.0013, 0.0017, 0.599], ["Si", 0.1693, 0.3351, 0.5993], ["Si", 0.3362, 0.667, 0.5985], ["Si", 0.3332, 0.1679, 0.5983], ["Si", 0.5009, 0.5, 0.5968], ["Si", 0.6663, 0.8342, 0.5966], ["Si", 0.5022, 0.0002, 0.5959], ["Si", 0.6697, 0.3341, 0.5963], ["Si", 0.8361, 0.6712, 0.5961], ["Si", 0.8321, 0.1647, 0.5946], ["C", 0.1693, 0.6677, 0.5837], ["C", 0.3359, 0.0032, 0.5831], ["C", 0.1673, 0.1684, 0.5844], ["C", 0.3339, 0.4998, 0.5839], ["C", 0.4998, 0.8332, 0.5828], ["C", 0.5014, 0.3329, 0.5833], ["C", 0.6678, 0.6676, 0.5828], ["C", 0.8353, 0.9996, 0.5828], ["C", 0.6676, 0.1679, 0.5822], ["C", 0.8351, 0.5023, 0.5833], ["C", 0.0041, 0.8366, 0.5837], ["C", 0.0024, 0.3373, 0.5845], ["Si", 0.1671, 0.6666, 0.5426], ["Si", 0.3334, 0.0006, 0.5423], ["Si", 0.1667, 0.167, 0.543], ["Si", 0.333, 0.4998, 0.5427], ["Si", 0.4994, 0.8328, 0.5421], ["Si", 0.4998, 0.3329, 0.5423], ["Si", 0.6667, 0.6667, 0.5421], ["Si", 0.8339, 0.0001, 0.5421], ["Si", 0.6669, 0.1668, 0.5416], ["Si", 0.8338, 0.5005, 0.5422], ["Si", 0.0009, 0.8343, 0.5425], ["Si", 0.0004, 0.3339, 0.5427], ["C", 0.1667, 0.5, 0.5285], ["C", 0.3333, 0.8333, 0.5285], ["C", 0.1667, 1.0, 0.5285], ["C", 0.3333, 0.3333, 0.5285], ["C", 0.5, 0.6667, 0.5285], ["C", 0.5, 0.1667, 0.5285], ["C", 0.6667, 0.5, 0.5285], ["C", 0.8333, 0.8333, 0.5285], ["C", 0.6667, 1.0, 0.5285], ["C", 0.8333, 0.3333, 0.5285], ["C", 0.0, 0.6667, 0.5285], ["C", 0.0, 0.1667, 0.5285], ["Si", 0.1667, 0.5, 0.4873], ["Si", 0.3333, 0.8333, 0.4873], ["Si", 0.1667, 1.0, 0.4873], ["Si", 0.3333, 0.3333, 0.4873], ["Si", 0.5, 0.6667, 0.4873], ["Si", 0.5, 0.1667, 0.4873], ["Si", 0.6667, 0.5, 0.4873], ["Si", 0.8333, 0.8333, 0.4873], ["Si", 0.6667, 1.0, 0.4873], ["Si", 0.8333, 0.3333, 0.4873], ["Si", 0.0, 0.6667, 0.4873], ["Si", 0.0, 0.1667, 0.4873], ["C", 0.1667, 0.6667, 0.4735], ["C", 0.3333, 0.0, 0.4735], ["C", 0.1667, 0.1667, 0.4735], ["C", 0.3333, 0.5, 0.4735], ["C", 0.5, 0.8333, 0.4735], ["C", 0.5, 0.3333, 0.4735], ["C", 0.6667, 0.6667, 0.4735], ["C", 0.8333, 0.0, 0.4735], ["C", 0.6667, 0.1667, 0.4735], ["C", 0.8333, 0.5, 0.4735], ["C", 0.0, 0.8333, 0.4735], ["C", 0.0, 0.3333, 0.4735], ["Si", 0.1667, 0.6667, 0.4324], ["Si", 0.3333, 0.0, 0.4324], ["Si", 0.1667, 0.1667, 0.4324], ["Si", 0.3333, 0.5, 0.4324], ["Si", 0.5, 0.8333, 0.4324], ["Si", 0.5, 0.3333, 0.4324], ["Si", 0.6667, 0.6667, 0.4324], ["Si", 0.8333, 0.0, 0.4324], ["Si", 0.6667, 0.1667, 0.4324], ["Si", 0.8333, 0.5, 0.4324], ["Si", 0.0, 0.8333, 0.4324], ["Si", 0.0, 0.3333, 0.4324], ["C", 1.0, 0.5, 0.4188], ["C", 0.1667, 0.8333, 0.4188], ["C", 0.0, 0.0, 0.4188], ["C", 0.1667, 0.3333, 0.4188], ["C", 0.3333, 0.6667, 0.4188], ["C", 0.3333, 0.1667, 0.4188], ["C", 0.5, 0.5, 0.4188], ["C", 0.6667, 0.8333, 0.4188], ["C", 0.5, 1.0, 0.4188], ["C", 0.6667, 0.3333, 0.4188], ["C", 0.8333, 0.6667, 0.4188], ["C", 0.8333, 0.1667, 0.4188], ["Si", 1.0, 0.5, 0.3776], ["Si", 0.1667, 0.8333, 0.3776], ["Si", 0.0, 0.0, 0.3776], ["Si", 0.1667, 0.3333, 0.3776], ["Si", 0.3333, 0.6667, 0.3776], ["Si", 0.3333, 0.1667, 0.3776], ["Si", 0.5, 0.5, 0.3776], ["Si", 0.6667, 0.8333, 0.3776], ["Si", 0.5, 1.0, 0.3776], ["Si", 0.6667, 0.3333, 0.3776], ["Si", 0.8333, 0.6667, 0.3776], ["Si", 0.8333, 0.1667, 0.3776], ["C", 0.1667, 0.6667, 0.3638], ["C", 0.3333, 0.0, 0.3638], ["C", 0.1667, 0.1667, 0.3638], ["C", 0.3333, 0.5, 0.3638], ["C", 0.5, 0.8333, 0.3638], ["C", 0.5, 0.3333, 0.3638], ["C", 0.6667, 0.6667, 0.3638], ["C", 0.8333, 0.0, 0.3638], ["C", 0.6667, 0.1667, 0.3638], ["C", 0.8333, 0.5, 0.3638], ["C", 0.0, 0.8333, 0.3638], ["C", 0.0, 0.3333, 0.3638], ["H", 0.1667, 0.6667, 0.3405], ["H", 0.3333, 0.0, 0.3405], ["H", 0.1667, 0.1667, 0.3405], ["H", 0.3333, 0.5, 0.3405], ["H", 0.5, 0.8333, 0.3405], ["H", 0.5, 0.3333, 0.3405], ["H", 0.6667, 0.6667, 0.3405], ["H", 0.8333, 0.0, 0.3405], ["H", 0.6667, 0.1667, 0.3405], ["H", 0.8333, 0.5, 0.3405], ["H", 0.0, 0.8333, 0.3405], ["H", 0.0, 0.3333, 0.3405], ["Si", 0.0008, 0.5069, 0.0004], ["Si", 0.1696, 0.8357, 0.0004], ["Si", 0.9992, 0.0013, 0.9985], ["Si", 0.1673, 0.3387, 0.9995], ["Si", 0.3351, 0.6674, 0.0005], ["Si", 0.3303, 0.1704, 0.9985], ["Si", 0.4997, 0.5045, 0.9997], ["Si", 0.6669, 0.8368, 0.0017], ["Si", 0.4992, 0.0007, 0.9979], ["Si", 0.6651, 0.3348, 0.9984], ["Si", 0.8351, 0.6731, 0.9995], ["Si", 0.8365, 0.1731, 0.9986], ["C", 0.1693, 0.6701, 0.0144], ["C", 0.3356, 0.005, 0.0128], ["C", 0.1645, 0.1689, 0.0131], ["C", 0.3338, 0.5017, 0.0143], ["C", 0.4997, 0.8369, 0.0139], ["C", 0.499, 0.3356, 0.0128], ["C", 0.6675, 0.67, 0.0139], ["C", 0.8353, 0.005, 0.0132], ["C", 0.6662, 0.1679, 0.0122], ["C", 0.8307, 0.5028, 0.0133], ["C", 0.0021, 0.837, 0.0135], ["C", 0.0006, 0.3381, 0.0135], ["Si", 0.1671, 0.6671, 0.055], ["Si", 0.3342, 0.0012, 0.0543], ["Si", 0.1662, 0.1669, 0.0543], ["Si", 0.3332, 0.4999, 0.0549], ["Si", 0.5002, 0.8343, 0.0549], ["Si", 0.4997, 0.3335, 0.0542], ["Si", 0.6668, 0.6671, 0.0549], ["Si", 0.8336, 0.0008, 0.0546], ["Si", 0.6664, 0.1668, 0.054], ["Si", 0.8324, 0.5002, 0.0544], ["Si", 0.0005, 0.8341, 0.0546], ["Si", 1.0, 0.3339, 0.0545], ["C", 0.1667, 0.5, 0.0684], ["C", 0.3333, 0.8333, 0.0684], ["C", 0.1667, 1.0, 0.0684], ["C", 0.3333, 0.3333, 0.0684], ["C", 0.5, 0.6667, 0.0684], ["C", 0.5, 0.1667, 0.0684], ["C", 0.6667, 0.5, 0.0684], ["C", 0.8333, 0.8333, 0.0684], ["C", 0.6667, 1.0, 0.0684], ["C", 0.8333, 0.3333, 0.0684], ["C", 0.0, 0.6667, 0.0684], ["C", 0.0, 0.1667, 0.0684], ["Si", 0.1667, 0.5, 0.1097], ["Si", 0.3333, 0.8333, 0.1097], ["Si", 0.1667, 1.0, 0.1097], ["Si", 0.3333, 0.3333, 0.1097], ["Si", 0.5, 0.6667, 0.1097], ["Si", 0.5, 0.1667, 0.1097], ["Si", 0.6667, 0.5, 0.1097], ["Si", 0.8333, 0.8333, 0.1097], ["Si", 0.6667, 1.0, 0.1097], ["Si", 0.8333, 0.3333, 0.1097], ["Si", 0.0, 0.6667, 0.1097], ["Si", 0.0, 0.1667, 0.1097], ["C", 0.1667, 0.6667, 0.1234], ["C", 0.3333, 0.0, 0.1234], ["C", 0.1667, 0.1667, 0.1234], ["C", 0.3333, 0.5, 0.1234], ["C", 0.5, 0.8333, 0.1234], ["C", 0.5, 0.3333, 0.1234], ["C", 0.6667, 0.6667, 0.1234], ["C", 0.8333, 0.0, 0.1234], ["C", 0.6667, 0.1667, 0.1234], ["C", 0.8333, 0.5, 0.1234], ["C", 0.0, 0.8333, 0.1234], ["C", 0.0, 0.3333, 0.1234], ["Si", 0.1667, 0.6667, 0.1646], ["Si", 0.3333, 0.0, 0.1646], ["Si", 0.1667, 0.1667, 0.1646], ["Si", 0.3333, 0.5, 0.1646], ["Si", 0.5, 0.8333, 0.1646], ["Si", 0.5, 0.3333, 0.1646], ["Si", 0.6667, 0.6667, 0.1646], ["Si", 0.8333, 0.0, 0.1646], ["Si", 0.6667, 0.1667, 0.1646], ["Si", 0.8333, 0.5, 0.1646], ["Si", 0.0, 0.8333, 0.1646], ["Si", 0.0, 0.3333, 0.1646], ["C", 1.0, 0.5, 0.1781], ["C", 0.1667, 0.8333, 0.1781], ["C", 0.0, 0.0, 0.1781], ["C", 0.1667, 0.3333, 0.1781], ["C", 0.3333, 0.6667, 0.1781], ["C", 0.3333, 0.1667, 0.1781], ["C", 0.5, 0.5, 0.1781], ["C", 0.6667, 0.8333, 0.1781], ["C", 0.5, 1.0, 0.1781], ["C", 0.6667, 0.3333, 0.1781], ["C", 0.8333, 0.6667, 0.1781], ["C", 0.8333, 0.1667, 0.1781], ["Si", 1.0, 0.5, 0.2194], ["Si", 0.1667, 0.8333, 0.2194], ["Si", 0.0, 0.0, 0.2194], ["Si", 0.1667, 0.3333, 0.2194], ["Si", 0.3333, 0.6667, 0.2194], ["Si", 0.3333, 0.1667, 0.2194], ["Si", 0.5, 0.5, 0.2194], ["Si", 0.6667, 0.8333, 0.2194], ["Si", 0.5, 1.0, 0.2194], ["Si", 0.6667, 0.3333, 0.2194], ["Si", 0.8333, 0.6667, 0.2194], ["Si", 0.8333, 0.1667, 0.2194], ["C", 0.1667, 0.6667, 0.2331], ["C", 0.3333, 0.0, 0.2331], ["C", 0.1667, 0.1667, 0.2331], ["C", 0.3333, 0.5, 0.2331], ["C", 0.5, 0.8333, 0.2331], ["C", 0.5, 0.3333, 0.2331], ["C", 0.6667, 0.6667, 0.2331], ["C", 0.8333, 0.0, 0.2331], ["C", 0.6667, 0.1667, 0.2331], ["C", 0.8333, 0.5, 0.2331], ["C", 0.0, 0.8333, 0.2331], ["C", 0.0, 0.3333, 0.2331], ["H", 0.1667, 0.6667, 0.2564], ["H", 0.3333, 0.0, 0.2564], ["H", 0.1667, 0.1667, 0.2564], ["H", 0.3333, 0.5, 0.2564], ["H", 0.5, 0.8333, 0.2564], ["H", 0.5, 0.3333, 0.2564], ["H", 0.6667, 0.6667, 0.2564], ["H", 0.8333, 0.0, 0.2564], ["H", 0.6667, 0.1667, 0.2564], ["H", 0.8333, 0.5, 0.2564], ["H", 0.0, 0.8333, 0.2564], ["H", 0.0, 0.3333, 0.2564], ["Mg", 0.3752, 0.6076, 0.7982], ["O", 0.2448, 0.322, 0.7009], ["O", 0.8825, 0.5867, 0.9052], ["La", 0.068, 0.4618, 0.7275], ["Mg", 0.0123, 0.6966, 0.6528], ["La", 0.3732, 0.8465, 0.6684], ["Mg", 0.1284, 0.3805, 0.8691], ["O", 0.184, 0.8358, 0.6327], ["O", 0.4897, 0.5095, 0.8027], ["O", 0.5645, 0.8238, 0.7863], ["O", 0.7523, 0.1745, 0.8044], ["O", 0.1783, 0.0394, 0.732], ["O", 0.6484, 0.0399, 0.7389], ["O", 0.2953, 0.7189, 0.8157], ["O", 0.4039, 0.0562, 0.8012], ["O", 0.6875, 0.6695, 0.8537], ["La", 0.3336, 0.3346, 0.7483], ["La", 0.8671, 0.5635, 0.8552], ["Mg", 0.0984, 0.8152, 0.7256], ["O", 0.3452, 0.6689, 0.9655], ["O", 0.4652, 0.3797, 0.9035], ["La", 0.7283, 0.5774, 0.7317], ["O", 0.8365, 0.6867, 0.9641], ["La", 0.6308, 0.299, 0.7957], ["O", 0.1388, 0.0511, 0.9081], ["La", 0.4702, 0.44, 0.8529], ["Mg", 0.5037, 0.1692, 0.6503], ["O", 0.0929, 0.8882, 0.7841], ["La", 0.1664, 0.0924, 0.6791], ["O", 0.995, 0.5111, 0.6343], ["Mg", 0.7457, 0.0286, 0.7765], ["O", 0.5639, 0.3113, 0.7454], ["O", 0.8221, 0.5572, 0.8009], ["O", 0.9588, 0.3901, 0.856], ["La", 0.6719, 0.5079, 0.9324], ["O", 0.2434, 0.6166, 0.6971], ["Mg", 0.8368, 0.1179, 0.7194], ["O", 0.3363, 0.1683, 0.6338], ["O", 0.1989, 0.482, 0.7722], ["La", 0.6878, 0.9766, 0.9331], ["O", 0.029, 0.8171, 0.6861], ["O", 0.303, 0.9042, 0.9079], ["La", 0.0321, 0.2553, 0.8028], ["O", 0.67, 0.1684, 0.9084], ["Mg", 0.2899, 0.0042, 0.7638], ["La", 0.3425, 0.518, 0.926], ["La", 0.9399, 0.2761, 0.6564], ["O", 0.001, 0.5214, 0.9656], ["O", 0.5508, 0.7988, 0.6885], ["La", 0.4343, 0.1359, 0.9231], ["O", 0.838, 0.6701, 0.6321], ["O", 0.317, 0.1707, 0.9629], ["O", 0.5103, 0.0111, 0.631], ["O", 0.8121, 0.0023, 0.8865], ["La", 0.4004, 0.5351, 0.6754], ["O", 0.3435, 0.6684, 0.6336], ["O", 0.9281, 0.0857, 0.6858], ["O", 0.8214, 0.8079, 0.7495], ["O", 0.8421, 0.178, 0.9631], ["Mg", 0.6442, 0.8166, 0.8719], ["O", 0.9956, 1.0, 0.6342], ["Mg", 0.1416, 0.1735, 0.9421], ["O", 0.1189, 0.2064, 0.8485], ["La", 0.9505, 0.3895, 0.927], ["La", 0.1691, 0.0215, 0.8258], ["O", 0.6713, 0.3316, 0.6324], ["O", 0.2718, 0.8257, 0.747], ["O", 0.9743, 0.6057, 0.7395], ["Mg", 0.6099, 0.1848, 0.7186], ["La", 0.0884, 0.677, 0.7903], ["Mg", 0.6742, 0.5003, 0.6487], ["O", 0.0929, 0.2907, 0.9079], ["O", 0.5242, 0.7619, 0.9078], ["La", 0.4716, 0.783, 0.7366], ["La", 0.0348, 0.827, 0.9281], ["O", 0.5043, 0.5153, 0.9644], ["Mg", 0.4704, 0.9113, 0.8109], ["O", 0.668, 0.8375, 0.6313], ["O", 0.8935, 0.9913, 0.8019], ["Mg", 0.3026, 0.7866, 0.9411], ["Mg", 0.0242, 0.1086, 0.8857], ["O", 0.4886, 0.5662, 0.7332], ["O", 0.1982, 0.1826, 0.7879], ["O", 0.1784, 0.8341, 0.965], ["La", 0.2974, 0.7466, 0.8697], ["O", 0.1853, 0.6032, 0.9124], ["O", 0.3242, 0.5343, 0.8638], ["Mg", 0.0098, 0.0018, 0.7621], ["O", 0.5072, 0.4968, 0.632], ["O", 0.5457, 0.9144, 0.8507], ["La", 0.7368, 0.7385, 0.8005], ["O", 0.8361, 0.2916, 0.702], ["O", 0.9522, 0.1661, 0.7545], ["La", 0.7906, 0.8397, 0.6701], ["O", 0.4602, 0.093, 0.6884], ["O", 0.6666, 0.5779, 0.6849], ["O", 0.4909, 0.9862, 0.9617], ["O", 0.6345, 0.3317, 0.8464], ["O", 0.9957, 0.9986, 0.9628], ["O", 0.6586, 0.332, 0.9627], ["La", 0.7268, 0.1587, 0.8598], ["O", 0.1711, 0.3445, 0.9641], ["O", 0.0852, 0.7763, 0.843], ["O", 0.1622, 0.3358, 0.6349]]}, "structure_after_r2scan": {"lattice_angstrom": [[9.228, 5.328, 0.0], [-9.228, 5.328, 0.0], [0.0, 0.0, 45.907]], "sites_fractional": [["Si", 0.9997, 0.5005, 0.5991], ["Si", 0.1715, 0.8338, 0.5982], ["Si", 0.0033, 0.0027, 0.5992], ["Si", 0.1749, 0.3355, 0.5981], ["Si", 0.3349, 0.6632, 0.5974], ["Si", 0.3329, 0.166, 0.5982], ["Si", 0.5021, 0.5003, 0.5966], ["Si", 0.6653, 0.8335, 0.5971], ["Si", 0.5002, 0.9957, 0.5961], ["Si", 0.6675, 0.3322, 0.5964], ["Si", 0.8348, 0.6679, 0.5968], ["Si", 0.8338, 0.1651, 0.588], ["C", 0.1671, 0.6647, 0.5841], ["C", 0.335, 0.0003, 0.5835], ["C", 0.1678, 0.1667, 0.584], ["C", 0.3357, 0.4993, 0.5829], ["C", 0.4996, 0.8313, 0.5827], ["C", 0.5006, 0.3317, 0.5833], ["C", 0.6689, 0.6683, 0.5832], ["C", 0.8356, 0.999, 0.583], ["C", 0.6667, 0.1656, 0.5825], ["C", 0.8341, 0.4995, 0.5836], ["C", 0.003, 0.8355, 0.5846], ["C", 0.0029, 0.3342, 0.5846], ["Si", 0.1664, 0.6666, 0.5429], ["Si", 0.3328, 0.9994, 0.5425], ["Si", 0.1674, 0.1665, 0.5428], ["Si", 0.3341, 0.4996, 0.5423], ["Si", 0.4989, 0.832, 0.5421], ["Si", 0.4997, 0.3332, 0.5424], ["Si", 0.6665, 0.6666, 0.5423], ["Si", 0.8339, 0.999, 0.5413], ["Si", 0.6657, 0.1664, 0.5409], ["Si", 0.8335, 0.5006, 0.5425], ["Si", 0.0011, 0.8342, 0.543], ["Si", 0.0013, 0.3343, 0.5417], ["C", 0.1667, 0.5, 0.5285], ["C", 0.3333, 0.8333, 0.5285], ["C", 0.1667, 1.0, 0.5285], ["C", 0.3333, 0.3333, 0.5285], ["C", 0.5, 0.6667, 0.5285], ["C", 0.5, 0.1667, 0.5285], ["C", 0.6667, 0.5, 0.5285], ["C", 0.8333, 0.8333, 0.5285], ["C", 0.6667, 1.0, 0.5285], ["C", 0.8333, 0.3333, 0.5285], ["C", 0.0, 0.6667, 0.5285], ["C", 0.0, 0.1667, 0.5285], ["Si", 0.1667, 0.5, 0.4873], ["Si", 0.3333, 0.8333, 0.4873], ["Si", 0.1667, 1.0, 0.4873], ["Si", 0.3333, 0.3333, 0.4873], ["Si", 0.5, 0.6667, 0.4873], ["Si", 0.5, 0.1667, 0.4873], ["Si", 0.6667, 0.5, 0.4873], ["Si", 0.8333, 0.8333, 0.4873], ["Si", 0.6667, 1.0, 0.4873], ["Si", 0.8333, 0.3333, 0.4873], ["Si", 0.0, 0.6667, 0.4873], ["Si", 0.0, 0.1667, 0.4873], ["C", 0.1667, 0.6667, 0.4735], ["C", 0.3333, 0.0, 0.4735], ["C", 0.1667, 0.1667, 0.4735], ["C", 0.3333, 0.5, 0.4735], ["C", 0.5, 0.8333, 0.4735], ["C", 0.5, 0.3333, 0.4735], ["C", 0.6667, 0.6667, 0.4735], ["C", 0.8333, 0.0, 0.4735], ["C", 0.6667, 0.1667, 0.4735], ["C", 0.8333, 0.5, 0.4735], ["C", 0.0, 0.8333, 0.4735], ["C", 0.0, 0.3333, 0.4735], ["Si", 0.1667, 0.6667, 0.4324], ["Si", 0.3333, 0.0, 0.4324], ["Si", 0.1667, 0.1667, 0.4324], ["Si", 0.3333, 0.5, 0.4324], ["Si", 0.5, 0.8333, 0.4324], ["Si", 0.5, 0.3333, 0.4324], ["Si", 0.6667, 0.6667, 0.4324], ["Si", 0.8333, 0.0, 0.4324], ["Si", 0.6667, 0.1667, 0.4324], ["Si", 0.8333, 0.5, 0.4324], ["Si", 0.0, 0.8333, 0.4324], ["Si", 0.0, 0.3333, 0.4324], ["C", 1.0, 0.5, 0.4188], ["C", 0.1667, 0.8333, 0.4188], ["C", 0.0, 0.0, 0.4188], ["C", 0.1667, 0.3333, 0.4188], ["C", 0.3333, 0.6667, 0.4188], ["C", 0.3333, 0.1667, 0.4188], ["C", 0.5, 0.5, 0.4188], ["C", 0.6667, 0.8333, 0.4188], ["C", 0.5, 1.0, 0.4188], ["C", 0.6667, 0.3333, 0.4188], ["C", 0.8333, 0.6667, 0.4188], ["C", 0.8333, 0.1667, 0.4188], ["Si", 1.0, 0.5, 0.3776], ["Si", 0.1667, 0.8333, 0.3776], ["Si", 0.0, 0.0, 0.3776], ["Si", 0.1667, 0.3333, 0.3776], ["Si", 0.3333, 0.6667, 0.3776], ["Si", 0.3333, 0.1667, 0.3776], ["Si", 0.5, 0.5, 0.3776], ["Si", 0.6667, 0.8333, 0.3776], ["Si", 0.5, 1.0, 0.3776], ["Si", 0.6667, 0.3333, 0.3776], ["Si", 0.8333, 0.6667, 0.3776], ["Si", 0.8333, 0.1667, 0.3776], ["C", 0.1667, 0.6667, 0.3638], ["C", 0.3333, 0.0, 0.3638], ["C", 0.1667, 0.1667, 0.3638], ["C", 0.3333, 0.5, 0.3638], ["C", 0.5, 0.8333, 0.3638], ["C", 0.5, 0.3333, 0.3638], ["C", 0.6667, 0.6667, 0.3638], ["C", 0.8333, 0.0, 0.3638], ["C", 0.6667, 0.1667, 0.3638], ["C", 0.8333, 0.5, 0.3638], ["C", 0.0, 0.8333, 0.3638], ["C", 0.0, 0.3333, 0.3638], ["H", 0.1667, 0.6667, 0.3405], ["H", 0.3333, 0.0, 0.3405], ["H", 0.1667, 0.1667, 0.3405], ["H", 0.3333, 0.5, 0.3405], ["H", 0.5, 0.8333, 0.3405], ["H", 0.5, 0.3333, 0.3405], ["H", 0.6667, 0.6667, 0.3405], ["H", 0.8333, 0.0, 0.3405], ["H", 0.6667, 0.1667, 0.3405], ["H", 0.8333, 0.5, 0.3405], ["H", 0.0, 0.8333, 0.3405], ["H", 0.0, 0.3333, 0.3405], ["Si", 0.9992, 0.5027, 0.0007], ["Si", 0.1677, 0.8327, 0.0007], ["Si", 0.9958, 0.9955, 0.9988], ["Si", 0.1634, 0.3318, 0.9998], ["Si", 0.3306, 0.6622, 0.0006], ["Si", 0.3268, 0.1648, 0.9987], ["Si", 0.4922, 0.4967, 0.0001], ["Si", 0.6639, 0.831, 0.0088], ["Si", 0.4986, 0.9998, 0.9984], ["Si", 0.6633, 0.335, 0.9969], ["Si", 0.8345, 0.6683, 0.9992], ["Si", 0.8325, 0.171, 0.9993], ["C", 0.1673, 0.6672, 0.0146], ["C", 0.3341, 0.0013, 0.0131], ["C", 0.1611, 0.1635, 0.0134], ["C", 0.3293, 0.4975, 0.0145], ["C", 0.4976, 0.8332, 0.0139], ["C", 0.4964, 0.3316, 0.0126], ["C", 0.6646, 0.664, 0.0138], ["C", 0.8313, 0.0006, 0.0132], ["C", 0.6641, 0.1676, 0.0121], ["C", 0.8293, 0.4998, 0.0131], ["C", 0.9996, 0.8329, 0.0135], ["C", 0.9982, 0.3337, 0.0138], ["Si", 0.1665, 0.6662, 0.055], ["Si", 0.334, 0.0011, 0.0543], ["Si", 0.166, 0.1658, 0.0543], ["Si", 0.3317, 0.4986, 0.0549], ["Si", 0.4989, 0.8336, 0.0557], ["Si", 0.499, 0.3323, 0.0539], ["Si", 0.6664, 0.6652, 0.0556], ["Si", 0.8339, 0.001, 0.0555], ["Si", 0.6659, 0.1678, 0.0538], ["Si", 0.8323, 0.4996, 0.0542], ["Si", 0.0006, 0.8332, 0.0545], ["Si", 0.9996, 0.3336, 0.0546], ["C", 0.1667, 0.5, 0.0684], ["C", 0.3333, 0.8333, 0.0684], ["C", 0.1667, 1.0, 0.0684], ["C", 0.3333, 0.3333, 0.0684], ["C", 0.5, 0.6667, 0.0684], ["C", 0.5, 0.1667, 0.0684], ["C", 0.6667, 0.5, 0.0684], ["C", 0.8333, 0.8333, 0.0684], ["C", 0.6667, 1.0, 0.0684], ["C", 0.8333, 0.3333, 0.0684], ["C", 0.0, 0.6667, 0.0684], ["C", 0.0, 0.1667, 0.0684], ["Si", 0.1667, 0.5, 0.1097], ["Si", 0.3333, 0.8333, 0.1097], ["Si", 0.1667, 1.0, 0.1097], ["Si", 0.3333, 0.3333, 0.1097], ["Si", 0.5, 0.6667, 0.1097], ["Si", 0.5, 0.1667, 0.1097], ["Si", 0.6667, 0.5, 0.1097], ["Si", 0.8333, 0.8333, 0.1097], ["Si", 0.6667, 1.0, 0.1097], ["Si", 0.8333, 0.3333, 0.1097], ["Si", 0.0, 0.6667, 0.1097], ["Si", 0.0, 0.1667, 0.1097], ["C", 0.1667, 0.6667, 0.1234], ["C", 0.3333, 0.0, 0.1234], ["C", 0.1667, 0.1667, 0.1234], ["C", 0.3333, 0.5, 0.1234], ["C", 0.5, 0.8333, 0.1234], ["C", 0.5, 0.3333, 0.1234], ["C", 0.6667, 0.6667, 0.1234], ["C", 0.8333, 0.0, 0.1234], ["C", 0.6667, 0.1667, 0.1234], ["C", 0.8333, 0.5, 0.1234], ["C", 0.0, 0.8333, 0.1234], ["C", 0.0, 0.3333, 0.1234], ["Si", 0.1667, 0.6667, 0.1646], ["Si", 0.3333, 0.0, 0.1646], ["Si", 0.1667, 0.1667, 0.1646], ["Si", 0.3333, 0.5, 0.1646], ["Si", 0.5, 0.8333, 0.1646], ["Si", 0.5, 0.3333, 0.1646], ["Si", 0.6667, 0.6667, 0.1646], ["Si", 0.8333, 0.0, 0.1646], ["Si", 0.6667, 0.1667, 0.1646], ["Si", 0.8333, 0.5, 0.1646], ["Si", 0.0, 0.8333, 0.1646], ["Si", 0.0, 0.3333, 0.1646], ["C", 1.0, 0.5, 0.1781], ["C", 0.1667, 0.8333, 0.1781], ["C", 0.0, 0.0, 0.1781], ["C", 0.1667, 0.3333, 0.1781], ["C", 0.3333, 0.6667, 0.1781], ["C", 0.3333, 0.1667, 0.1781], ["C", 0.5, 0.5, 0.1781], ["C", 0.6667, 0.8333, 0.1781], ["C", 0.5, 1.0, 0.1781], ["C", 0.6667, 0.3333, 0.1781], ["C", 0.8333, 0.6667, 0.1781], ["C", 0.8333, 0.1667, 0.1781], ["Si", 1.0, 0.5, 0.2194], ["Si", 0.1667, 0.8333, 0.2194], ["Si", 0.0, 0.0, 0.2194], ["Si", 0.1667, 0.3333, 0.2194], ["Si", 0.3333, 0.6667, 0.2194], ["Si", 0.3333, 0.1667, 0.2194], ["Si", 0.5, 0.5, 0.2194], ["Si", 0.6667, 0.8333, 0.2194], ["Si", 0.5, 1.0, 0.2194], ["Si", 0.6667, 0.3333, 0.2194], ["Si", 0.8333, 0.6667, 0.2194], ["Si", 0.8333, 0.1667, 0.2194], ["C", 0.1667, 0.6667, 0.2331], ["C", 0.3333, 0.0, 0.2331], ["C", 0.1667, 0.1667, 0.2331], ["C", 0.3333, 0.5, 0.2331], ["C", 0.5, 0.8333, 0.2331], ["C", 0.5, 0.3333, 0.2331], ["C", 0.6667, 0.6667, 0.2331], ["C", 0.8333, 0.0, 0.2331], ["C", 0.6667, 0.1667, 0.2331], ["C", 0.8333, 0.5, 0.2331], ["C", 0.0, 0.8333, 0.2331], ["C", 0.0, 0.3333, 0.2331], ["H", 0.1667, 0.6667, 0.2564], ["H", 0.3333, 0.0, 0.2564], ["H", 0.1667, 0.1667, 0.2564], ["H", 0.3333, 0.5, 0.2564], ["H", 0.5, 0.8333, 0.2564], ["H", 0.5, 0.3333, 0.2564], ["H", 0.6667, 0.6667, 0.2564], ["H", 0.8333, 0.0, 0.2564], ["H", 0.6667, 0.1667, 0.2564], ["H", 0.8333, 0.5, 0.2564], ["H", 0.0, 0.8333, 0.2564], ["H", 0.0, 0.3333, 0.2564], ["Mg", 0.3282, 0.5562, 0.7976], ["O", 0.184, 0.2713, 0.6947], ["O", 0.8572, 0.5592, 0.9059], ["La", 0.056, 0.4588, 0.7267], ["Mg", 0.007, 0.6706, 0.6527], ["La", 0.3743, 0.8236, 0.6665], ["Mg", 0.098, 0.3585, 0.8692], ["O", 0.1768, 0.8306, 0.634], ["O", 0.4501, 0.4725, 0.806], ["O", 0.5288, 0.7858, 0.7857], ["O", 0.7058, 0.1241, 0.8051], ["O", 0.151, 0.9984, 0.7331], ["O", 0.6085, 0.0068, 0.7367], ["O", 0.2564, 0.6713, 0.8162], ["O", 0.3657, 0.005, 0.8029], ["O", 0.6526, 0.6208, 0.8568], ["La", 0.2685, 0.2695, 0.7463], ["La", 0.8201, 0.5147, 0.8563], ["Mg", 0.0614, 0.7745, 0.7274], ["O", 0.3444, 0.6689, 0.9657], ["O", 0.4425, 0.3568, 0.9058], ["La", 0.6793, 0.5271, 0.7349], ["O", 0.831, 0.6801, 0.9639], ["La", 0.5774, 0.2488, 0.7984], ["O", 0.1056, 0.021, 0.9079], ["La", 0.4197, 0.3931, 0.8555], ["Mg", 0.4955, 0.1569, 0.6504], ["O", 0.0524, 0.8354, 0.7835], ["La", 0.159, 0.0363, 0.678], ["O", 0.9912, 0.4947, 0.6345], ["Mg", 0.6933, 0.9875, 0.7748], ["O", 0.5002, 0.2547, 0.7479], ["O", 0.7727, 0.5077, 0.8021], ["O", 0.9249, 0.351, 0.8527], ["La", 0.6498, 0.5421, 0.9291], ["O", 0.232, 0.597, 0.6943], ["Mg", 0.8103, 0.0859, 0.7206], ["O", 0.3329, 0.163, 0.6338], ["O", 0.1488, 0.4274, 0.7736], ["La", 0.6959, 0.9677, 0.9334], ["O", 0.0129, 0.7828, 0.6865], ["O", 0.3231, 0.9104, 0.9069], ["La", 0.9884, 0.2072, 0.8041], ["O", 0.6764, 0.1538, 0.9095], ["Mg", 0.2498, 0.9516, 0.7666], ["La", 0.31, 0.5, 0.9275], ["La", 0.9685, 0.2257, 0.6609], ["O", 0.0036, 0.5134, 0.966], ["O", 0.5349, 0.7608, 0.689], ["La", 0.451, 0.1431, 0.9255], ["O", 0.8342, 0.6603, 0.6329], ["O", 0.3092, 0.1571, 0.9632], ["O", 0.5099, 0.0047, 0.6313], ["O", 0.7888, 0.975, 0.8853], ["La", 0.3714, 0.4937, 0.6738], ["O", 0.3423, 0.6584, 0.6324], ["O", 0.8957, 0.0235, 0.6902], ["O", 0.7701, 0.7559, 0.7529], ["O", 0.8344, 0.1683, 0.9639], ["Mg", 0.6216, 0.7763, 0.8743], ["O", 0.9959, 0.0116, 0.6347], ["Mg", 0.1303, 0.154, 0.9421], ["O", 0.1056, 0.1913, 0.8493], ["La", 0.9113, 0.3735, 0.9285], ["La", 0.1103, 0.9716, 0.8269], ["O", 0.6617, 0.3196, 0.6323], ["O", 0.2364, 0.7751, 0.7469], ["O", 0.9285, 0.5682, 0.7404], ["Mg", 0.521, 0.1178, 0.7229], ["La", 0.0413, 0.6246, 0.793], ["Mg", 0.6692, 0.4862, 0.6491], ["O", 0.0585, 0.2711, 0.9084], ["O", 0.566, 0.7202, 0.9155], ["La", 0.4401, 0.7365, 0.736], ["La", 0.03, 0.8035, 0.9278], ["O", 0.4894, 0.5055, 0.9652], ["Mg", 0.4347, 0.8632, 0.8122], ["O", 0.6739, 0.8499, 0.6316], ["O", 0.8792, 0.9396, 0.8102], ["Mg", 0.3067, 0.7934, 0.9419], ["Mg", 0.0007, 0.09, 0.8861], ["O", 0.4303, 0.5091, 0.7326], ["O", 0.1587, 0.136, 0.7878], ["O", 0.1765, 0.8322, 0.9653], ["La", 0.2601, 0.7245, 0.8694], ["O", 0.1739, 0.6129, 0.9141], ["O", 0.2986, 0.5141, 0.8702], ["Mg", 0.9623, 0.9452, 0.764], ["O", 0.5121, 0.5008, 0.6319], ["O", 0.5133, 0.8645, 0.8526], ["La", 0.6919, 0.6922, 0.8041], ["O", 0.8722, 0.2733, 0.7013], ["O", 0.895, 0.0925, 0.7583], ["La", 0.7643, 0.8001, 0.6711], ["O", 0.4137, 0.0639, 0.6871], ["O", 0.6423, 0.5348, 0.687], ["O", 0.4946, 0.9811, 0.9625], ["O", 0.5879, 0.2814, 0.8487], ["O", 0.9805, 0.9871, 0.9634], ["O", 0.6588, 0.3386, 0.961], ["La", 0.6926, 0.1146, 0.8598], ["O", 0.1653, 0.3287, 0.9645], ["O", 0.0438, 0.7285, 0.8438], ["O", 0.179, 0.3433, 0.6334]]}, "definitions": "The barrier for holes is the channel's valence edge less the insulator's, and that for electrons is the insulator's conduction edge less the channel's. By our own rule, the glass's valence edge passes over one filled level for every 20 anions, which in oxides usually puts it 0.2 to 0.7 eV under the highest, and with nitrogen can put it further. Its conduction edge passes over up to as many empty levels that are spread over fewer than ten atoms.", "run_times": ["r²SCAN and HSE06 on the channel's crystal (8 atoms): 8 s on 16 vCPUs (Intel Xeon).", "melt, quench and vibrations of the glass with PET-MAD, 6 runs (99 atoms): 1,630 to 2,164 s each on 4 vCPUs (AMD EPYC).", "r²SCAN relaxation of the glass in the DFT code, 6 runs (99 atoms): 138 to 864 s each on 16 vCPUs (AMD EPYC, Intel Xeon).", "levels of the glass in the DFT code, once with HSE06 and twice with dielectric-dependent PBE0, 6 runs (99 atoms): 284 to 482 s each on 16 vCPUs (AMD EPYC, Intel Xeon).", "melt and quench of the insulator on the channel with PET-MAD, 10 runs (272 atoms): 748 to 1,595 s each on 16 vCPUs (AMD EPYC, Intel Xeon).", "r²SCAN relaxation of the stack in the DFT code, 10 runs (368 atoms): 247 to 835 s each on 16 vCPUs (AMD EPYC, Intel Xeon)."]}